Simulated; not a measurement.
{"formula": "LaSeF", "space_group": "P6_3/mmc", "property": "Seebeck coefficient against doping and temperature", "of": {"carriers": "holes"}, "method": {"name": "Boltzmann equation at a constant relaxation time, on r²SCAN's bands with spin–orbit coupling", "program": "The DFT code and BoltzTraP2 26.3.1", "known_error": "In our only tests with gaps over 1 eV in r²SCAN, on three oxides and TiCoSb, whose gaps reach 2.2 eV, it fell short of all 14 measured coefficients, typically by a third. Our checks add no k-points between the lines that a note describes, so a value can occasionally be off by several times what they show, above all where many bands cross near an edge, as in a supercell."}, "notes": ["Each mass is that of one parabolic band with as many holes and the same conductivity or Seebeck coefficient.", "The values without an axis are for grains of all orientations side by side.", "While one sign of carrier conducts, the coefficient depends on how the relaxation time changes with energy, and not on its length. The second set of values has scattering in proportion to the density of states, which in doped crystals missed measurements by more, nearly always falling short, and sometimes had the wrong sign.", "Doping only moves the Fermi level in the static crystal's bands, which is crude at 10²¹ per cm³. Phonon drag and polarons are left out, and whether the crystal can be so doped or so heated isn't calculated.", "The remaining notes are on the crystal's structure and ground state.", "The gap in r²SCAN is typically 20 to 30% too narrow, by our tests."], "caution": "Some of these results are doubtful; see the notes after them.", "values": {"net_doping_per_cm3": [1e+18, 1e+19, 1e+20, 1e+21], "seebeck_coefficient_microvolt_per_K": {"300 K": [521, 325, 147, 45], "600 K": [620, 422, 232, 89], "900 K": [683, 485, 291, 130]}, "seebeck_coefficient_with_scattering_by_density_of_states_microvolt_per_K": {"300 K": [460, 267, 99, 15], "600 K": [556, 359, 171, 37], "900 K": [612, 414, 221, 62]}, "seebeck_coefficient_by_axis_microvolt_per_K": {"a": {"300 K": [522, 326, 147, 44], "600 K": [620, 422, 232, 89], "900 K": [683, 485, 292, 132]}, "c": {"300 K": [519, 324, 147, 45], "600 K": [620, 423, 233, 88], "900 K": [682, 484, 290, 126]}}, "conductivity_over_relaxation_time_1e18_per_ohm_m_s": {"300 K": [0.031, 0.31, 3.0, 22], "600 K": [0.028, 0.27, 2.7, 21], "900 K": [0.024, 0.24, 2.4, 20]}, "conductivity_over_relaxation_time_by_axis_1e18_per_ohm_m_s": {"a": {"300 K": [0.029, 0.29, 2.7, 20], "600 K": [0.025, 0.25, 2.5, 20], "900 K": [0.023, 0.23, 2.2, 19]}, "c": {"300 K": [0.036, 0.36, 3.4, 26], "600 K": [0.032, 0.32, 3.1, 25], "900 K": [0.028, 0.28, 2.7, 23]}}, "undoped_seebeck_coefficient_microvolt_per_K": {"900 K": -390}, "undoped_seebeck_coefficient_with_scattering_by_density_of_states_microvolt_per_K": {"900 K": -971}, "undoped_seebeck_coefficient_by_axis_microvolt_per_K": {"a": {"900 K": -356}, "c": {"900 K": -439}}, "undoped_conductivity_over_relaxation_time_1e18_per_ohm_m_s": {"900 K": 1.9e-05}, "undoped_conductivity_over_relaxation_time_by_axis_1e18_per_ohm_m_s": {"a": {"900 K": 1.7e-05}, "c": {"900 K": 2.3e-05}}, "undoped_carriers_of_each_sign_per_cm3": {"900 K": 250000000000000.0}, "fermi_level_below_the_valence_band_top_eV": {"300 K": [-0.09, -0.03, 0.05, 0.24], "600 K": [-0.24, -0.12, 0.01, 0.22], "900 K": [-0.42, -0.24, -0.05, 0.2]}, "conductivity_mass_in_electron_masses": {"300 K": [0.9, 0.9, 0.95, 1.3], "600 K": [1.0, 1.0, 1.1, 1.3], "900 K": [1.2, 1.2, 1.2, 1.4]}, "seebeck_mass_in_electron_masses": {"300 K": [1.2, 1.2, 1.3, 1.5], "600 K": [1.3, 1.3, 1.4, 1.6], "900 K": [1.4, 1.4, 1.5, 1.7]}, "highest_power_factor_over_relaxation_time_1e10_W_per_m_K2_s": {"300 K": 6.4, "600 K": 18, "900 K": 34}, "doping_at_that_power_factor_per_cm3": {"300 K": 1e+20, "600 K": 4e+20, "900 K": 1e+21}, "seebeck_coefficient_at_that_power_factor_microvolt_per_K": {"300 K": 132, "600 K": 131, "900 K": 130}, "gap_of_these_bands_eV": 2.0}, "structure": {"cell": {"a": 4.223, "c": 8.247}, "sites": [["La", "2c", "1/3", "2/3", 0.25], ["Se", "2a", 0, 0, 0], ["F", "2d", "1/3", "2/3", 0.75]], "relaxed_in": "r²SCAN", "starting_structure": "a calculated one from the Materials Project"}, "ground_state": {"method": "r²SCAN", "program": "dft", "energy_above_hull_meV_per_atom": 0, "magnetic_order": "none"}, "notes_on_the_results": {"notes": ["The bands have a gap of 2.00 eV, against a gap of 2.14 eV without spin–orbit coupling. r²SCAN puts empty f bands too low and filled ones too high, so these results would be unreliable if the narrow f bands of La lay near a band edge, which this calculation doesn't tell.", "Within 0.3 eV of their top, the valence bands have maxima at Γ (one valley, shared by 2 bands).", "The sums count the calculated bands' states within 1.2 eV of the band edges, with BoltzTraP2's limit on the Fermi function's argument (fd._FD_XMAX) set to 60. For the second set, our script finds the mean squared velocity at each energy in bins of 0.005 meV, on up to eight randomly shifted k-meshes.", "BoltzTraP2 interpolated the bands from 163 k-points that symmetry leaves distinct, and misses further points near the edges by about 1 meV. The crystal's lattice planes lie up to 8.2 Å apart, so each k-point near a band edge was put on a line of 20 across the zone, at right angles to those planes. As a check, the sums were repeated with lines of half as many, and with a Fourier series that is smoother from one line to the next, each time with other random shifts. That changes the given tables of Seebeck coefficients and conductivities by 1% or less, with a coefficient's size taken as at least 86 μV/K and at most 500.", "The undoped values hang on the gap, and the coefficient above all on the assumption that electrons and holes have the same relaxation time. At 900 K they hold only for a perfect crystal, since a real one's defects can outnumber so few carriers. At 300 and 600 K so few carriers cross the gap that they aren't given.", "The highest power factor is sought among the dopings of 10¹⁷ to 10²¹ per cm³ that give the coefficient the carriers' own sign, and leave the Fermi level within 0.5 eV of the gap. At 900 K it is still rising at one of those limits.", "The remaining notes are on the crystal's structure and ground state.", "Only estimates put some other structures of this formula higher, so one may still be lower. They rest partly on a stored DFT result in the DFT code's r²SCAN+D4, shifted by a fit to the scale of the DFT code's r²SCAN, and partly on structures that a learned potential relaxed, and DFT didn't."]}, "run_times": {"this_property": ["r²SCAN+SOC single point with band energies, 4 runs (6 atoms, 108 k-points): from 11 s (bands at 3 k-points) to 30 s (bands at 117 k-points) on 4 vCPUs, summing to 74 s.", "BoltzTraP2, band interpolation and Boltzmann transport, 3 runs (6 atoms, 7 bands): from 10 s (163 irreducible k-points) to 12 s (103 irreducible k-points) on 4 vCPUs (AMD EPYC), summing to 33 s.", "BoltzTraP2, band interpolation and search for valleys (6 atoms, 7 bands, 52 irreducible k-points): 3 s on 4 vCPUs (AMD EPYC).", "Together these used 7.3 vCPU-minutes."]}}